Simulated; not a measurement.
{"formula": "HfCo6Ge6", "space_group": "P6/mmm", "property": "surface energy and work function", "of": {"face": "(1 0 -1 0)", "terminations": ["HfCo2Ge2, with 2 Ge at 1.45 Å beneath it as cut", "2 Ge, with 4 Co at 0.72 Å beneath it as cut"]}, "method": {"name": "r²SCAN on a slab", "program": "dft", "known_error": "In our r²SCAN tests, work functions were 0.2 eV too low on average and up to 0.7 (37 faces of 16 crystals), and five elements' mean surface energies within 21% of measurement; compounds' are untested."}, "notes": ["The slab has no spin, so any moment that Co would take up at the face is left out.", "The surface stress is rough: in our test on one face of a metal, it went from 0.8 to 1.9 N/m with the mesh and the thickness.", "The cut breaks 20.8 Co–Ge (2.40 to 2.60 Å), 10.4 Co–Co (2.50 Å), 10.4 Hf–Co (3.15 Å) and 7.8 Hf–Ge (2.89 Å) bonds per nm², for the two new faces together.", "The slab's two sides differ, so its energy and stress are their means, and any pair of numbers is in the order of the terminations.", "The slab is bare and stoichiometric. A learned potential (PET-OMat) chose its cut and starting positions, from which r²SCAN relaxed it, with its middle held. A reconstruction may have been missed, and no other thickness was tried.", "The values leave out spin–orbit coupling.", "The remaining notes are on the crystal's structure and ground state.", "r²SCAN puts the magnetic metals Cr, Fe and Co too low in energy beside many of their compounds, so one that has been made can seem unstable, most of all where that element is among its competing phases."], "values": {"mean_surface_energy_J_per_m2": 1.79, "work_function_eV": [4.5, 4.71], "mean_tensile_surface_stress_averaged_over_directions_N_per_m": 1.8, "outer_atoms_move_out_from_slab_middle_A": [{"Hf": -0.23, "Ge": 0.04, "Co": -0.03}, {"Ge": -0.06}]}, "structure": {"cell": {"a": 5.006, "c": 7.682}, "sites": [["Hf", "1a", 0, 0, 0], ["Co", "6i", 0.5, 0, 0.2499], ["Ge", "2c", "1/3", "2/3", 0], ["Ge", "2d", "1/3", "2/3", 0.5], ["Ge", "2e", 0, 0, 0.34]], "relaxed_in": "r²SCAN", "starting_structure": "a calculated one from the Materials Project", "slab": {"atoms": 39, "thickness_A": 13.0, "surface_cell": {"a": 5.01, "b": 7.68, "gamma": 90.0}}}, "ground_state": {"method": "r²SCAN", "program": "dft", "energy_above_hull_meV_per_atom": 74, "magnetic_order": "none"}, "notes_on_the_results": {"notes": ["Another cut of this face gives 1.72 J/m², as the mean of its two sides."]}, "run_times": {"this_property": ["The learned potential PET-OMat, first guess at the structure, which DFT may not use (13 atoms): 8 s on 4 vCPUs (AMD EPYC).", "The learned potential PET-OMat, screening and relaxations of candidate slabs, 4 runs (at most 112 atoms): from 64 s (1 face) to 3.3 min (12 faces) on 16 vCPUs, summing to 7.5 min.", "r²SCAN relaxation in a fixed cell, 6 runs (cell with vacuum): from 19 s (26 atoms, 64 k-points, 5 steps) to 2.8 min (78 atoms, 16 k-points, 5 steps) on 16 vCPUs (AMD EPYC), summing to 8.2 min.", "r²SCAN single point, 10 runs: from 24 s (26 atoms, 121 k-points, cell with vacuum) to 3.3 min (78 atoms, 36 k-points, cell with vacuum) on 16 vCPUs, summing to 13 min.", "r²SCAN single point (13 atoms, 1,089 k-points): 30 s on 4 vCPUs (AMD EPYC).", "Together these used 7.8 vCPU-hours.", "These runs were for 6 cuts of its faces together."]}}